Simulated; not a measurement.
{"formula": "PrLuSe3", "space_group": "Cmcm", "property": "relaxed structure and ground state", "method": {"name": "vdW-DF2", "program": "VASP 6.6.1", "in_general": "The crystal is relaxed with density functional theory in VASP, a plane-wave PAW code, using vdW-DF2, a nonlocal van der Waals functional, with spin. DFT starts from a learned potential's guess (PET-MAD or PET-OMat) where that lies near the starting structure, and from the starting structure too where the guess goes far. A few collinear magnetic orders are tried wherever a moment survives, and the relaxation keeps the starting symmetry unless such an order lowers it. All this is at 0 K, for perfectly ordered crystals, without zero-point energy, spin–orbit coupling or a Hubbard U. VASP gives the energies, forces and stresses, and our own optimiser moves the atoms and the cell, with the stress corrected for the finite cutoff.", "caveats": ["Holding 4f in the core can leave false steps in formation energy against La and Lu, which keep it in the valence. We haven't measured them in vdW-DF2. A frozen 4f shell overstates the lanthanides' contraction. In our r²SCAN tests against measured cells, insulators' volumes were typically 2% too large with Pr or Nd and 1 to 2% too small with Dy to Tm, against 0.5% too large with Y, La or Lu.", "Our PAW files hold the 4f electrons of Pr in the core, as those of a trivalent ion, so its 4f moments and levels are left out unless a method treats that shell by name."]}, "notes": ["Pr is calculated as trivalent, with its 4f electrons held in the core, so their moment and levels are left out.", "Holding 4f in the core can leave false steps in formation energy against La and Lu, which keep it in the valence. We haven't measured them in vdW-DF2. A frozen 4f shell overstates the lanthanides' contraction. In our r²SCAN tests against measured cells, insulators' volumes were typically 2% too large with Pr or Nd and 1 to 2% too small with Dy to Tm, against 0.5% too large with Y, La or Lu."], "values": {"volume_Å3_per_atom": 28.7, "density_g_per_cm3": 6.4, "formation_energy_eV_per_atom": -1.917, "band_gap_eV": 0.7, "least_direct_gap_eV": 1.09, "magnetic_order_without_4f_moments": "none"}, "structure": {"cell": {"a": 4.149, "b": 13.538, "c": 10.218}, "sites": [["Pr", "4c", 0, 0.2528, 0.25], ["Lu", "4a", 0, 0, 0], ["Se", "4c", 0, 0.9141, 0.25], ["Se", "8f", 0, 0.3584, 0.5617]], "relaxed_in": "vdW-DF2", "starting_structure": "a measured one from the Crystallography Open Database", "before_relaxation": {"space_group": "Cmcm", "cell": {"a": 4.005, "b": 12.996, "c": 9.865}, "sites": [["Pr", "4c", 0, 0.2518, 0.25], ["Lu", "4a", 0, 0, 0], ["Se", "4c", 0, 0.9135, 0.25], ["Se", "8f", 0, 0.3562, 0.5623]]}}, "measured": ["Measured at 193 K: a = 4.005 Å, b = 12.996 Å and c = 9.865 Å (Jin et al., Inorganic Chemistry, 2007; COD 4338939). The relaxed volume is 11.8% larger. In the measured cell, the relaxed fractional coordinates put every atom within 0.03 Å of its measured place."], "notes_on_the_results": {"notes": ["Relaxed PrLuSe₃: space group Cmcm, 10 atoms in the primitive cell, 28.70 Å³ per atom, 6.40 g/cm³", "Neighbours: Pr has 8 Se (2 at 3.01, 4 at 3.21 and 2 at 3.49 Å). Lu has 6 Se (2 at 2.81 and 4 at 2.89 Å) [LuSe₆ octahedron, angles 86 to 94°]. Se1 has 2 Lu at 2.81 Å and 2 Pr at 3.01 Å. Se2 has 2 Lu at 2.89 Å (92° apart) and 3 Pr (2 at 3.21 and 1 at 3.49 Å).", "Formation energy: −1.917 eV per atom, from double hcp Pr (space group P6_3/mmc), hcp Lu (space group P6_3/mmc) and trigonal Se (space group P3_121).", "Magnetism: no moments survive from a start with parallel spins. Pr's 4f moment is left out, since its 4f electrons are held in the core.", "Band gap (vdW-DF2): 0.70 eV, indirect, from Γ to the zone-boundary point k = (0, 1, 0). The least direct gap is 1.09 eV, at a point near k = (0, 0.67, 0). Here k is in the reciprocal axes of the conventional cell."]}, "run_times": {"this_calculation": ["VASP, vdW-DF2 single point, 3 runs (10 atoms): from 58 s (24 k-points, spin-polarised, light settings) to 93 s (96 k-points) on 16 vCPUs, summing to 4.0 min.", "The learned potential PET-OMat, finite-difference Hessian to precondition DFT's relaxation (10 atoms): 6 s on 4 vCPUs (AMD EPYC).", "VASP, vdW-DF2 relaxation (10 atoms, 48 k-points, 3 steps): 2.7 min on 16 vCPUs (AMD EPYC).", "VASP, vdW-DF2 single point with band energies (10 atoms, 80 k-points, bands at 114 k-points): 2.2 min on 16 vCPUs (AMD EPYC).", "Together these used 2.4 vCPU-hours."]}}